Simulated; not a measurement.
{"formula": "Cr2N", "space_group": "P-31m", "property": "formation and cohesive energy", "units": {"formation energy": "eV per atom", "cohesive energy": "eV per atom"}, "notes": ["The measured volume is a single paper's, mostly at room temperature, and other papers' can differ from it by 1 or 2%.", "These energies are for 0 K, without zero-point motion, and without spin–orbit coupling unless their method names it.", "The starting structure is a measured one from the Crystallography Open Database, with 9 atoms in the primitive cell.", "Each ground state has the lowest of a few collinear magnetic orders, which needn't be the real crystal's.", "A method without structure_from relaxed the crystal itself. Its time sums all of its runs on this crystal, with any search of magnetic orders. A method with structure_from starts from that ground state, whose runs its time leaves out, and so does one with relaxed_again_from, which then relaxes the crystal by its own method. Runs on elements and free atoms, which many crystals share, are mostly left out too. Machines differ, so like runs' times can differ severalfold. K-points are counted before symmetry."], "calculated": {"learned potentials": [{"method": "MACE-MPA-0 (a learned potential that was trained on PBE), at its own relaxed structure and not DFT's", "program": "UPET 0.3.1; MACE 0.3.16; ASE 3.30", "values": {"formation energy": -0.385}, "vCPU_hours": 0.25, "longest_run": "The learned potentials MACE-MPA-0, PET-MAD, PET-OMat and PET-OMATPES, relaxation in each (16 atoms): 44 s on 4 vCPUs (AMD EPYC)", "time_is_shared_with": ["PET-OMATPES", "PET-OMat"]}, {"method": "PET-OMat (a learned potential that was trained on PBE), at its own relaxed structure and not DFT's", "program": "UPET 0.3.1; MACE 0.3.16; ASE 3.30", "values": {"formation energy": -0.404}, "vCPU_hours": 0.25, "longest_run": "The learned potentials MACE-MPA-0, PET-MAD, PET-OMat and PET-OMATPES, relaxation in each (16 atoms): 44 s on 4 vCPUs (AMD EPYC)", "time_is_shared_with": ["PET-OMATPES", "MACE-MPA-0"]}, {"method": "PET-OMATPES (a learned potential that was trained on r²SCAN), at its own relaxed structure and not DFT's", "program": "UPET 0.3.1; MACE 0.3.16; ASE 3.30", "notes": ["In our tests against r²SCAN, PET-OMATPES's formation energies were typically 0.2 eV too low for each Cr (with a scatter of 0.15)."], "values": {"formation energy": -0.428}, "vCPU_hours": 0.25, "longest_run": "The learned potentials MACE-MPA-0, PET-MAD, PET-OMat and PET-OMATPES, relaxation in each (16 atoms): 44 s on 4 vCPUs (AMD EPYC)", "time_is_shared_with": ["PET-OMat", "MACE-MPA-0"]}], "the local density approximation": [{"method": "LDA", "program": "our DFT code", "notes": ["Its PAW files were made for PBE, and in tests two programs' LDA formation energies typically differed by 0.01 eV per atom, and by 0.02 in oxides."], "values": {"formation energy": -0.682}, "volume_above_measured_percent": -8.5, "magnetic_order": "none", "vCPU_hours": 0.69, "longest_run": "Our DFT code, LDA single point (9 atoms, 392 k-points, spin-polarised, light settings): 54 s on 4 vCPUs (Intel Xeon)"}], "GGAs": [{"method": "AM05", "program": "VASP 6.6.1", "notes": ["H₂ and N₂ may have been run in smaller boxes in this functional, which moves their energies by about 4 and 3 meV per atom."], "values": {"formation energy": -0.486}, "volume_above_measured_percent": -6.7, "magnetic_order": "none"}, {"method": "BLYP", "program": "our DFT code", "values": {"formation energy": -0.322}, "volume_above_measured_percent": 3.0, "magnetic_order": "antiferromagnetic", "vCPU_hours": 2.6, "longest_run": "Our DFT code, BLYP single point (9 atoms, 8×8×8 k-mesh, spin-polarised, light settings): 2.9 min on 4 vCPUs (Intel Xeon)"}, {"method": "PBE", "program": "VASP 6.6.1", "values": {"formation energy": -0.392}, "volume_above_measured_percent": -1.8, "magnetic_order": "antiferromagnetic"}, {"method": "PBE", "program": "our DFT code", "values": {"formation energy": -0.39}, "volume_above_measured_percent": -1.9, "magnetic_order": "antiferromagnetic", "vCPU_hours": 2.5, "longest_run": "Our DFT code, PBE single point (9 atoms, 8×8×8 k-mesh, spin-polarised, light settings): 98 s on 4 vCPUs (AMD EPYC)"}, {"method": "PBEsol", "program": "our DFT code", "values": {"formation energy": -0.536}, "volume_above_measured_percent": -6.3, "magnetic_order": "none", "vCPU_hours": 1.3, "longest_run": "Our DFT code, PBEsol single point (9 atoms, 392 k-points, spin-polarised, light settings): 3.6 min on 4 vCPUs (AMD EPYC)"}, {"method": "PBEsol", "program": "VASP 6.6.1", "values": {"formation energy": -0.543}, "volume_above_measured_percent": -6.2, "magnetic_order": "none"}, {"method": "revPBE", "program": "our DFT code", "values": {"formation energy": -0.292}, "volume_above_measured_percent": 0.7, "magnetic_order": "antiferromagnetic", "vCPU_hours": 3.1, "longest_run": "Our DFT code, revPBE single point (9 atoms, 8×8×8 k-mesh, spin-polarised, light settings): 4.8 min on 4 vCPUs (Intel Xeon)"}, {"method": "RPBE", "program": "our DFT code", "values": {"formation energy": -0.275}, "volume_above_measured_percent": 1.6, "magnetic_order": "antiferromagnetic", "vCPU_hours": 3.2, "longest_run": "Our DFT code, RPBE single point (9 atoms, 8×8×8 k-mesh, spin-polarised, light settings): 5.0 min on 4 vCPUs (Intel Xeon)"}], "GGAs with dispersion forces": [{"method": "BEEF-vdW", "program": "VASP 6.6.1", "values": {"formation energy": -0.313}, "volume_above_measured_percent": 0.6, "magnetic_order": "antiferromagnetic"}, {"method": "optB86b-vdW", "program": "VASP 6.6.1", "values": {"formation energy": -0.513}, "volume_above_measured_percent": -4.6, "magnetic_order": "none"}, {"method": "optB88-vdW", "program": "VASP 6.6.1", "values": {"formation energy": -0.496}, "volume_above_measured_percent": -1.9, "magnetic_order": "antiferromagnetic"}, {"method": "PBE+D3", "program": "our DFT code", "values": {"formation energy": -0.444}, "volume_above_measured_percent": -5.1, "magnetic_order": "antiferromagnetic, undecided", "vCPU_hours": 2.6, "longest_run": "Our DFT code, PBE+D3 single point (9 atoms, 8×8×8 k-mesh, spin-polarised, light settings): 1.9 min on 4 vCPUs (Intel Xeon)"}, {"method": "rev-vdW-DF2", "program": "VASP 6.6.1", "values": {"formation energy": -0.501}, "volume_above_measured_percent": -4.5, "magnetic_order": "none"}, {"method": "revPBE+D3", "program": "our DFT code", "values": {"formation energy": -0.4}, "volume_above_measured_percent": -5.5, "magnetic_order": "antiferromagnetic, undecided", "vCPU_hours": 2.4, "longest_run": "Our DFT code, revPBE+D3 single point (9 atoms, 8×8×8 k-mesh, spin-polarised, light settings): 1.8 min on 4 vCPUs (AMD EPYC)"}, {"method": "rVV10", "program": "VASP 6.6.1", "values": {"formation energy": -0.366}, "volume_above_measured_percent": 0.2, "magnetic_order": "antiferromagnetic"}, {"method": "vdW-DF-cx", "program": "VASP 6.6.1", "values": {"formation energy": -0.53}, "volume_above_measured_percent": -5.6, "magnetic_order": "none"}, {"method": "vdW-DF2", "program": "VASP 6.6.1", "values": {"formation energy": -0.301}, "volume_above_measured_percent": 6.2, "magnetic_order": "antiferromagnetic"}, {"method": "vdW-DF3-opt2", "program": "VASP 6.6.1", "values": {"formation energy": -0.527}, "volume_above_measured_percent": -4.8, "magnetic_order": "none"}, {"method": "BEEF-vdW, with its ensemble's spread", "program": "VASP 6.6.1", "relaxed_again_from": "r²SCAN", "magnetic_order_of_its_ground_state": "antiferromagnetic", "uncertainty_of_the_calculation": {"formation energy": 0.16}, "values": {"formation energy": -0.313}}], "meta-GGAs": [{"method": "LAK", "program": "VASP 6.6.1", "values": {"formation energy": -0.294}, "volume_above_measured_percent": 8.9, "magnetic_order": "antiferromagnetic"}, {"method": "MS2", "program": "VASP 6.6.1", "notes": ["In our tests on magnetic metals, MS2's runs in VASP on one structure settled in states up to 0.17 eV per atom apart."], "values": {"formation energy": -0.365}, "volume_above_measured_percent": 0.4, "magnetic_order": "antiferromagnetic"}, {"method": "revTPSS", "program": "VASP 6.6.1", "notes": ["In our tests this functional took one or more elements, which it isn't run on, to energies that seem too low by over 0.1 eV per atom. A compound could do the same."], "values": {"formation energy": -0.39}, "volume_above_measured_percent": -2.6, "magnetic_order": "antiferromagnetic"}, {"method": "r²SCAN", "program": "our DFT code", "values": {"formation energy": -0.437, "cohesive energy": 4.36}, "volume_above_measured_percent": 3.0, "magnetic_order": "antiferromagnetic", "vCPU_hours": 3.3, "longest_run": "Our DFT code, r²SCAN single point (9 atoms, 8×8×8 k-mesh, spin-polarised, light settings): 1.9 min on 4 vCPUs (Intel Xeon)"}, {"method": "r²SCAN", "program": "VASP 6.6.1", "values": {"formation energy": -0.443, "cohesive energy": 4.35}, "volume_above_measured_percent": 3.2, "magnetic_order": "antiferromagnetic"}, {"method": "r²SCAN", "program": "ABINIT 10.8.3", "notes": ["With this program's PAW files, the formation energies of some oxides, nitrides and fluorides lay 0.04 to 0.07 eV per atom from another program's in tests."], "values": {"formation energy": -0.438}, "volume_above_measured_percent": 3.2, "magnetic_order": "antiferromagnetic"}, {"method": "r²SCAN+D3", "program": "our DFT code", "values": {"formation energy": -0.469}, "volume_above_measured_percent": 1.5, "magnetic_order": "antiferromagnetic", "vCPU_hours": 4.2, "longest_run": "Our DFT code, r²SCAN+D3 single point (9 atoms, 8×8×8 k-mesh, spin-polarised, light settings): 3.6 min on 16 vCPUs (Intel Xeon)"}, {"method": "r²SCAN+D4", "program": "our DFT code", "values": {"formation energy": -0.485}, "volume_above_measured_percent": 1.8, "magnetic_order": "antiferromagnetic", "vCPU_hours": 3.8, "longest_run": "Our DFT code, r²SCAN+D4 single point (9 atoms, 8×8×8 k-mesh, spin-polarised, light settings): 4.5 min on 16 vCPUs (Intel Xeon)"}, {"method": "r²SCAN+rVV10", "program": "our DFT code", "values": {"formation energy": -0.484, "cohesive energy": 4.58}, "volume_above_measured_percent": 1.9, "magnetic_order": "antiferromagnetic", "vCPU_hours": 3.7, "longest_run": "Our DFT code, r²SCAN+rVV10 single point (9 atoms, 8×8×8 k-mesh, spin-polarised, light settings): 3.0 min on 16 vCPUs (Intel Xeon)"}, {"method": "SCAN", "program": "VASP 6.6.1", "values": {"formation energy": -0.422}, "volume_above_measured_percent": 1.6, "magnetic_order": "antiferromagnetic"}], "hybrid functionals": [{"method": "B3LYP", "program": "our DFT code", "values": {"formation energy": -0.258}, "volume_above_measured_percent": 10.8, "magnetic_order": "antiferromagnetic", "vCPU_hours": 113, "longest_run": "Our DFT code, B3LYP relaxation (18 atoms, 96 k-points, spin-polarised, 11 steps): 95 min on 16 vCPUs (AMD EPYC)"}, {"method": "HSE06", "program": "our DFT code", "values": {"formation energy": -0.278}, "volume_above_measured_percent": 11.1, "magnetic_order": "ferrimagnetic", "vCPU_hours": 59, "longest_run": "Our DFT code, HSE06 relaxation (18 atoms, 96 k-points, spin-polarised, 11 steps): 68 min on 16 vCPUs (AMD EPYC)"}, {"method": "HSE06+D3", "program": "our DFT code", "values": {"formation energy": -0.335}, "volume_above_measured_percent": 6.1, "magnetic_order": "antiferromagnetic", "vCPU_hours": 71, "longest_run": "Our DFT code, HSE06+D3 relaxation (18 atoms, 96 k-points, spin-polarised, 9 steps): 90 min on 16 vCPUs (Intel Xeon)"}, {"method": "HSEsol", "program": "our DFT code", "values": {"formation energy": -0.376}, "volume_above_measured_percent": 4.9, "magnetic_order": "ferrimagnetic", "vCPU_hours": 61, "longest_run": "Our DFT code, HSEsol relaxation (18 atoms, 96 k-points, spin-polarised, 16 steps): 79 min on 16 vCPUs (AMD EPYC)"}, {"method": "PBE0", "program": "our DFT code", "values": {"formation energy": -0.265}, "volume_above_measured_percent": 10.1, "magnetic_order": "antiferromagnetic", "vCPU_hours": 145, "longest_run": "Our DFT code, PBE0 relaxation, unfinished (18 atoms, 96 k-points, spin-polarised): 5.0 h on 16 vCPUs (AMD EPYC)"}, {"method": "r²SCAN0", "program": "our DFT code", "values": {"formation energy": -0.292}, "volume_above_measured_percent": 13.3, "magnetic_order": "antiferromagnetic", "vCPU_hours": 85, "longest_run": "Our DFT code, r²SCAN0 relaxation (18 atoms, 96 k-points, spin-polarised, 7 steps): 72 min on 16 vCPUs (AMD EPYC)"}, {"method": "r²SCANh", "program": "our DFT code", "values": {"formation energy": -0.363}, "volume_above_measured_percent": 9.2, "magnetic_order": "ferrimagnetic", "vCPU_hours": 165, "longest_run": "Our DFT code, r²SCANh relaxation (18 atoms, 96 k-points, spin-polarised, 14 steps): 4.9 h on 16 vCPUs (AMD EPYC)"}], "the RPA": [{"method": "RPA", "program": "VASP 6.6.1", "structure_from": "r²SCAN", "magnetic_order_of_its_ground_state": "antiferromagnetic", "uncertainty_of_the_calculation": {"formation energy": 0.06, "cohesive energy": 0.09}, "notes": ["In our two tests on magnetic alloys the RPA was no surer than r²SCAN.", "The RPA's orbitals, r²SCAN's and not PBEsol's, were chosen here partly because they matched measured energies and volumes slightly better, in tests that may have included this crystal."], "values": {"formation energy": -0.37, "cohesive energy": 4.38}}]}, "without_a_value": [{"methods": ["PBE+U in our DFT code"], "why": "It ran, and gave no value of this that we count."}, {"methods": ["OFR2 in VASP"], "why": "It gave no result. The electrons settled in another state when the bands were calculated."}, {"methods": ["AFQMC on cohesion, on r²SCAN in our DFT code"], "why": "Our set-up doesn't run it: As it's set up here, AFQMC walks closed shells at one k-point, so it takes only an insulator without moments, and this crystal isn't one."}, {"methods": ["diffusion Monte Carlo on cohesion, on r²SCAN in our DFT code"], "why": "Our set-up doesn't run it: As it's set up here, diffusion Monte Carlo takes only an insulator without moments, and this crystal isn't one."}], "notes_on_the_results": {"notes_on_several_methods": [{"methods": ["B3LYP", "HSE06+D3", "HSEsol", "PBE0"], "note": "Its relaxed structure has space group C2/m."}]}}